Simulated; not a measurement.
{"formula": "TaO2F", "space_group": "Cc", "property": "refractive index and optical absorption", "method": {"name": "r²SCAN by independent particles, moved to HSE06's gap, without excitons, local fields, phonons or spin–orbit coupling", "program": "dft", "known_error": "In our tests on 54 crystals with direct gaps over 1.2 eV, it missed the refractive index measured below the gap by 3% on average, while Abbe numbers were about a quarter too high, and absorption near the edge was often only half the measured."}, "notes": ["The onsets share the error of HSE06's gap. In our tests on 35 oxides of early transition metals to which it gave over 4 eV, HSE06's gap was always wider than the measured one, mostly an edge of absorption, by 1.0 eV on average.", "The remaining notes are on the crystal's structure and ground state.", "In a wide-gap oxide of Ti, V, Nb, Ta, Mo or W, the gap in r²SCAN is typically 0 to 15% below the measured edge of absorption, by our tests.", "With spin–orbit coupling a gap in r²SCAN is usually too narrow, so it needn't be nearer the real one than the gap without."], "caution": "Some of these results are doubtful; see the notes after them.", "structure": {"cell": {"a": 9.372, "b": 5.57, "c": 5.584, "beta": 125.79}, "sites": [["Ta", "4a", 0, 0.2211, 0], ["O", "4a", 0.021, 0.0282, 0.7478], ["O", "4a", 0.2474, 0.2922, 0.2594], ["F", "4a", 0.4743, 0.0235, 0.7544]], "relaxed_in": "r²SCAN", "starting_structure": "a guess, made by putting other elements into another crystal's structure, and relaxing or resizing it with learned potentials"}, "values": {"refractive_index_at_long_wavelengths": 1.91, "electronic_permittivity": 3.64, "refractive_index_at_589_nm": 1.96, "refractive_index_at_589_nm_by_polarisation": {"along b": 1.82, "along c": 1.92, "perpendicular to the bc plane": 2.12}, "birefringence_at_long_wavelengths": 0.27, "birefringence_at_589_nm": 0.304, "abbe_number": 24, "onset_of_direct_absorption_at_1_per_μm_eV": 4.47, "onset_above_band_gap_eV": 0.15, "onset_of_direct_absorption_at_10_per_μm_eV": 4.95, "direct_absorption_at_589_nm_per_μm": 0, "efficiency_of_an_ideal_solar_cell_0.5_μm_thick_by_direct_absorption_percent": 0.0}, "ground_state": {"method": "r²SCAN", "program": "dft", "energy_above_hull_meV_per_atom": 38, "magnetic_order": "none"}, "notes_on_the_results": {"notes": ["Every transition is moved up by 1.06 eV, which makes the least direct gap 4.32 eV, as in HSE06. That is also its band gap.", "The transition across r²SCAN's least direct gap, at Γ, is forbidden or nearly so: its Kane energy 2|p|²/m is under 0.01 eV. The first transition at that point whose mean Kane energy is 1 eV or more lies 0.70 eV higher.", "Some polarisation reaches 1 per μm at 4.46 eV, and at 4.68 eV all of them do, a spread of 0.22 eV. The first polarisation lies along b and the last perpendicular to the bc plane, 90° apart.", "Up to 11 eV, the mean ε₂, smoothed by 0.1 eV, has peaks of 3.9 at 5.4 eV, 3.6 at 7.6 eV and 3.5 at 8.6 eV.", "Spin–orbit coupling, which is left out, narrows the least direct gap by 0.12 eV, and may move the onsets by as much.", "The remaining notes are on the crystal's structure and ground state.", "The crystal lies 38 meV per atom above another structure of this formula, one from our own calculations in space group P3_121."]}, "run_times": {"this_property": ["HSE06 single point with band energies (8 atoms, 48 k-points, bands at 7 k-points): 12 s on 16 vCPUs (AMD EPYC).", "r²SCAN single point with independent-particle optics (8 atoms, 5×5×5 k-mesh, 68 bands, k·p interpolation between the k-points): 47 s on 4 vCPUs (AMD EPYC).", "r²SCAN single point with independent-particle optics (8 atoms, 5×5×5 k-mesh, 1 k-point for the optics, 24 empty bands): 11 s on 4 vCPUs (AMD EPYC).", "Together these used 7.1 vCPU-minutes."]}}